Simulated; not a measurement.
{"material": "amorphous Zr₇₇Ni₉P₈Ta₆", "nominal_atomic_percent": {"Ni": 9.0, "P": 8.0, "Ta": 6.0, "Zr": 77.0}, "how_its_cells_were_made": "The learned potential PET-MAD-S 1.6 cooled 6 melts of about 100 atoms (starting temperature 2300 to 2500 K) at 25 to 28 K/ps, with its pressure corrected to DFT's, to 45% of their starting temperature, and then to 300 K in a few ps. VASP, in r²SCAN at one k-point, without spin, then relaxed each glass's atoms and volume at 0 K. So fast a quench leaves more disorder than a real glass has, and the composition may really crystallise or unmix.", "cell": "Number 4 of 6. One cell's values scatter about the glass's.", "atoms_in_the_cell": {"Ni": 9, "P": 8, "Ta": 6, "Zr": 77}, "structure": {"method": "A learned potential's quench, relaxed in r²SCAN by VASP.", "cubic_cell_side_angstrom": 12.779, "positions_angstrom": {"Ni": [[0.64, 5.05, 9.77], [7.11, 6.31, 5.25], [7.17, 4.92, 0.67], [4.49, 3.46, 7.49], [7.37, 10.87, 7.6], [6.08, 4.24, 3.63], [2.35, 2.45, 7.55], [2.26, 12.7, 8.08], [8.5, 3.34, 4.42]], "P": [[12.78, 9.57, 7.05], [3.78, 11.48, 3.92], [8.32, 10.97, 2.16], [4.21, 8.63, 8.61], [5.27, 2.11, 3.92], [0.19, 5.89, 0.89], [11.48, 1.46, 7.86], [4.98, 8.58, 1.02]], "Ta": [[9.78, 7.68, 9.76], [11.14, 1.44, 0.61], [5.75, 11.2, 5.61], [0.22, 6.02, 5.57], [7.34, 7.45, 0.5], [0.03, 3.61, 4.63]], "Zr": [[9.5, 12.49, 7.24], [12.25, 8.47, 1.3], [10.35, 4.89, 9.89], [4.21, 9.41, 11.19], [6.65, 0.72, 7.87], [12.37, 3.85, 7.65], [0.86, 3.33, 1.86], [2.84, 12.12, 10.93], [6.15, 12.38, 2.9], [10.61, 2.02, 5.41], [1.03, 0.18, 0.71], [3.03, 3.45, 4.62], [3.64, 8.85, 3.64], [2.86, 0.93, 2.99], [4.94, 6.46, 11.84], [4.99, 6.24, 2.24], [1.29, 10.78, 2.87], [2.43, 7.07, 9.97], [2.7, 2.15, 12.27], [9.09, 2.85, 7.83], [4.25, 1.46, 9.36], [10.45, 3.4, 2.54], [7.28, 2.51, 2.04], [5.34, 0.74, 0.22], [7.7, 5.95, 10.86], [6.9, 10.22, 0.07], [3.82, 11.06, 1.12], [4.24, 3.41, 1.75], [4.18, 0.86, 6.02], [8.63, 12.77, 0.12], [2.42, 7.87, 0.72], [7.42, 1.03, 5.19], [11.48, 5.98, 3.11], [8.15, 6.31, 7.78], [3.06, 4.06, 9.89], [6.03, 8.51, 6.35], [9.06, 11.31, 10.08], [8.49, 10.67, 4.8], [12.59, 8.58, 4.52], [8.2, 5.71, 2.95], [0.9, 1.58, 9.59], [5.07, 6.19, 8.34], [2.44, 5.08, 12.54], [4.45, 11.17, 8.17], [9.02, 3.36, 12.34], [10.63, 1.49, 10.34], [1.89, 6.1, 3.23], [9.84, 9.15, 12.19], [12.51, 0.82, 3.24], [11.9, 11.95, 11.45], [7.71, 1.41, 10.49], [11.09, 11.29, 1.69], [9.5, 8.49, 2.23], [6.67, 8.8, 3.19], [12.47, 3.74, 11.84], [2.52, 8.08, 6.6], [1.84, 9.89, 9.08], [1.21, 9.94, 12.14], [4.45, 6.2, 5.16], [12.26, 7.06, 7.96], [10.16, 6.06, 0.19], [9.39, 0.49, 3.09], [12.34, 11.87, 8.29], [2.37, 5.01, 7.19], [11.69, 9.51, 9.74], [6.58, 3.76, 9.12], [2.04, 11.05, 5.92], [11.57, 11.29, 5.05], [6.93, 8.97, 9.44], [0.82, 1.11, 6.14], [6.47, 3.87, 6.11], [9.42, 7.7, 5.05], [5.61, 3.4, 11.91], [9.85, 9.47, 7.35], [6.07, 11.86, 10.55], [10.14, 4.99, 5.81], [12.55, 7.0, 11.26]]}}, "density": {"method": "The volume that VASP's r²SCAN gave after the learned potential's quench.", "known_error": "Against 31 measured amorphous metals it was 3% high on average, and its root-mean-square error in a change was 9%.", "g_per_cm3": 7.07}, "resistivity": {"method": "Calculated by the Kubo–Greenwood formula, in r²SCAN without spin, by our plane-wave PAW DFT code, at 500 eV on a shifted 3×3×3 mesh. The formula's delta function is broadened to a half-width of 0.1 eV at 1/e of its height. The conductivity is averaged over the axes. The structure is VASP's relaxed one, with no thermal motion, so the temperature enters only by the Fermi function. Spin–orbit coupling, localisation beyond the cell, and a real sample's impurities, voids and surfaces are left out.", "known_error": "It narrowly missed our bar on 93 measured amorphous metals with under 40% of Mn, Fe and Co. It was about 10% low on average, and the root-mean-square error of the logarithm was 26% (32% among films), against 53% for one constant. By a split made afterwards, the 71 that are based on transition metals give 21% against 28%, with 83% of clearly different pairs in the right order, where our bar is 85%. All ten that measure over 300 µΩ cm came out at 0.4 to 0.7 of that. Only one of the 93 held nitrogen, and none was a boride or phosphide of an early transition metal.", "at_300_k_microohm_cm": 160.0, "at_other_broadenings_microohm_cm": {"0.05 eV": 160.0, "0.2 eV": 160.0, "0.4 eV": 154.0}, "notes_on_the_results": {"cautions": ["Among the checked alloys that were calculated at 100 to 200 µΩ cm, one constant did as well as this method (22%), so a small difference from another such alloy may not be real."]}}, "density_of_states": {"method": "Our sums over the same levels, in r²SCAN without spin, by our plane-wave PAW DFT code, each broadened by exp(−x²/s²) with s = 0.15 eV, and counting both spins.", "known_error": "It wasn't checked against measurements. A measured Sommerfeld coefficient is larger than the bare one, by the electrons' coupling to vibrations and spins.", "at_the_fermi_level_per_ev_and_atom": 0.98}, "run_times": ["r²SCAN ground state and Kubo–Greenwood sums in our DFT code (100 atoms): 442 s on 16 vCPUs (AMD EPYC)."]}